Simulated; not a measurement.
{"defect": "Mg in place of Ga", "passivant": "H", "place": "2.3 Å into the amorphous InGa₃Zn₂O₈ from interface 1, amorphous InGa₃Zn₂O₈ under amorphous Al₂O₃", "stack": "amorphous Al₂O₃ on amorphous InGa₃Zn₂O₈", "series": ["H beside an impurity on one Ga site of amorphous InGa₃Zn₂O₈ (at Ga3) in a stack of amorphous Al₂O₃ on amorphous InGa₃Zn₂O₈, by the impurity"], "model": "The clean cell has 270 atoms and is 11.0 × 11.0 Å in the plane. It repeats 14 Å of amorphous InGa₃Zn₂O₈ and 11 Å of amorphous Al₂O₃, with no vacuum. The periodic stack has 14 Å of amorphous InGa₃Zn₂O₈ and 11 Å of amorphous Al₂O₃, with two abrupt interfaces and no hydrogen. Both glasses were melted and quenched together, with walls to keep their cations from mixing, on the learned potential NEP89, and then annealed on the learned potential PET-MAD, while a restraint kept the layers from polarising along the normal. This one was chosen from 8 that r²SCAN relaxed, by their energies, gaps, built-in fields and odd coordinations. It was quenched as InGaZnO₄, and Ga then replaced half of the In, evenly in depth and on the sites with fewer neighbours. r²SCAN aged it by keeping whichever of 1022 local disturbances lowered it, and relaxed its atoms and its period at a fixed area. The glass rearranged on that replacement, with atoms moving by up to 2.2 Å, so a site may have other neighbours than in the InGaZnO₄ stack. It is one model of many possible local structures.", "method": "Plane-wave PAW DFT in our DFT code, with waves that fade out about a cutoff of 510 eV and end at 561, the one k-point (¼, ¼, ¼) and 0.01 eV of Gaussian smearing. The meta-GGA r²SCAN and the screened hybrid HSE06 each relaxed all the atoms, at a fixed lattice. The learned potential PET-MAD, which knows no charge, relaxed 42 starts of the bare defect and 78 with the passivant, and proposed their forms. Rough neutral single points, and then the relaxed states' orbitals, suggested which charges could be stable with the Fermi level between about 0.0 and 3.1 eV on HSE06's scale below. No charge past ±4 was tried, nor past ±2 in a cell that differs from the clean one only by an O atom or an added H. r²SCAN relaxed the likeliest forms, and any that were built by rule, with the charge +1, 0 or −1 when bare and 0 with the passivant. In each charge that the bare defect or the passivated one held, it also relaxed any new form among the lowest two that another learned potential found from those forms and 32 or more distortions. For the bare and the passivated defect that search had two rounds, whose starts and forms are counted together, repeats included. The second had more and other distortions, and handed up to twice as many forms to r²SCAN. HSE06 relaxed the lowest of them, and further starts. Each charge's lowest state was then solved again with a free spin and a search for lower electronic states. A charge counts only if it stays at the defect, and its periodic images are removed by this study's own solution of Komsa and Pasquarello's model for layered dielectrics. The single points are only of the charges that HSE06 holds. So small a cell can't show a shallow level. A layer's band edges are calculated apart, in the same functional on a k-mesh, and lined up by the potential at its inner atoms. They are the bulk material's, and lack a thin layer's confinement, though a monolayer's are those of the lone sheet. A crystal's have r²SCAN's shift from spin–orbit coupling, which nothing else has, and a glass's lie in the tails of its bands. No energy has vibrations or temperature.", "known_errors": "Against 10 measured activation energies of H₂'s reaction with dangling bonds and of the H's loss, with zero-point terms, HSE06 was 0.35 eV off on average (16% of their size). That missed our marks, but beat predicting no change between like cases. The others' mean misses were: HISS 0.36 eV (17%), r²SCAN 0.39 eV (18%). At the Si and Ge of a channel, its barriers counted from H₂ in the gas were on average 0.33 eV too low (21%), and its energies to free an H atom 0.48 eV too high (18%). Some of the measured barriers count from H₂ dissolved in the oxide, which could move that first error by 0.1 eV (6%) either way. Those are all in Si, SiGe, SiC or SiO₂, and no other material's, passivant's or step's energy was checked. r²SCAN's anharmonic X–H stretches were on average 2.6% from 12 measured ones, some of them on free surfaces. That failed our check, as it did no better between like cases than predicting no change. Against 10 measured levels of dangling bonds at Si and SiC under SiO₂, HSE06 was 0.58 eV off on average (28% of the gap). That failed our check, as it did no better between like cases than predicting no change. On Si its +1/0 levels were on average 0.31 eV too low (28%), and its 0/−1 levels 0.13 eV too high (12%). On SiC those of a C adatom over a second-layer C, which may not be the measured centre, were 2.01 eV too high (62%). Against 46 measured levels of main-group defects in bulk crystals, placed in the middle of such stacks' channels, HSE06 gave a value for 43, and was 0.13 eV off on average (7% of the gap). That missed our marks, but beat predicting no change between like cases. Against 24 measured levels of transition metals placed likewise, HSE06 was 0.18 eV off on average (13% of the gap). That passed our check. Against 9 measured levels in insulators, which are less surely assigned, HSE06 gave a value for 7, and was 0.54 eV off on average (8% of the insulator's calculated gap), mostly too low. That missed our marks, but beat predicting no change between like cases. Against 36 measured valence offsets at insulators, HSE06 was 0.73 eV off on average (36% of their size), mostly too low. That missed our marks, but beat predicting no change between like cases. HSE06's isotropic hyperfine couplings were a median of 22% from 9 measured ones. That missed our marks, but beat predicting no change between like cases. A 4×4 k-mesh moved r²SCAN's formation energies of seven defects by up to 0.03 eV (about 1%) in a stack on Si that is 12 Å wide, and a Si vacancy's by 0.18 eV (about 5%) in one of 11 Å. The search for forms had one round unless the method says two, and it can miss a lower one, above all in a glass. After one round, a harder search put some charge over 0.1 eV lower in r²SCAN in 18 of 70 random defects, by 0.55 eV on average (19% of those formation energies) and up to 1.3. After two, a third round did so in 8 of 50 others, by 0.47 eV on average (23% of those formation energies) and up to 1.0. A state with fewer than two unpaired electrons had our DFT code's light search for lower electronic states, and its standard one lowered none of 180 such states. In 139 defects, VASP's r²SCAN levels on the same structures differed by 0.02 eV on average (0.8% of the first layer's HSE06 gap). In 73 cases drawn at random, a wider search from another seed found a passivated form over 0.1 eV lower in r²SCAN for 21, by up to 3.44 eV (74% of its binding energy). In 69 cases, VASP's r²SCAN binding energy on the same structures differed by 0.03 eV on average (0.5%).", "notes": ["The lone interstitial: In HSE06's charge +1 it brings the new bond O224–H271.", "In HSE06 the valence band of amorphous Al₂O₃ reaches into the gap of amorphous InGa₃Zn₂O₈, to 0.25 eV, so a level or a Fermi level under that lies in that band.", "Bare: A level within about 1 eV of an edge of amorphous InGa₃Zn₂O₈ may be that of a carrier which the glass traps by itself, beside the defect.", "With the passivant: No other charge was run, as no form had an orbital at the defect that could take one in that range. This cell can't show a shallow level."], "conventions": "Edges, levels and orbitals count from each functional's own valence edge of amorphous InGa₃Zn₂O₈, where that layer comes nearest to the bare defect, though a lone interstitial inside that layer counts from the edge at its own place. A built-in field makes that edge vary with depth, which moves any energy that changes the charge. A binding energy is what it takes to remove the passivant, and a reaction energy is negative where passivation gives energy off. An energy at an edge or at mid-gap has the Fermi level there in amorphous InGa₃Zn₂O₈, and each defect in its lowest held charge. Atoms keep their numbers in the clean stack, added ones follow those, and z runs across the layers. Each near atom is at its periodic image nearest the defect, so a bond may cross the cell's edge. An IAO charge is an atom's charge in our DFT code's intrinsic atomic orbitals.", "band_edges_eV": {"HSE06": {"amorphous InGa₃Zn₂O₈": {"valence": 0.0, "conduction": 2.86}, "amorphous Al₂O₃": {"valence": 0.25, "conduction": 5.68}}, "HISS": {"amorphous InGa₃Zn₂O₈": {"valence": 0.0, "conduction": 3.81}, "amorphous Al₂O₃": {"valence": 0.19, "conduction": 6.69}}, "TASK": {"amorphous InGa₃Zn₂O₈": {"valence": 0.0, "conduction": 2.71}, "amorphous Al₂O₃": {"valence": 0.14, "conduction": 6.26}}, "r²SCAN": {"amorphous InGa₃Zn₂O₈": {"valence": 0.0, "conduction": 1.71}, "amorphous Al₂O₃": {"valence": 0.18, "conduction": 4.55}}}, "binding_energy_eV": {"against a free H atom": {"with both in charge 0": {"HSE06": 5.08, "HISS": 5.11}, "at the valence edge": {"HSE06": 5.08, "HISS": 5.11, "r²SCAN": 5.14}, "at mid-gap": {"HSE06": 4.61, "HISS": 4.74, "r²SCAN": 4.28}, "at the conduction edge": {"HSE06": 3.18, "HISS": 2.84, "r²SCAN": 3.43}}, "against interstitial H, as found at one place 5.5 Å into the amorphous InGa₃Zn₂O₈": {"at the valence edge, where HSE06 gives that the charge +1": {"HSE06": -0.56, "r²SCAN": 0.37}, "at mid-gap, where HSE06 gives that the charge +1": {"HSE06": 0.4, "r²SCAN": 0.37}, "at the conduction edge, where HSE06 gives that the charge +1": {"HSE06": 0.4, "r²SCAN": 0.37}}}, "reaction_energy_at_mid-gap_eV": {"exchanging atoms with H₂ molecules": {"HSE06": -2.34, "HISS": -2.48, "r²SCAN": -1.95}}, "effect on the gap of amorphous InGa₃Zn₂O₈": {"bare, it has a deep level in the gap; with the passivant, it is neutral across the gap": ["HSE06", "HISS"], "bare, it has the charge −1 across the gap, as a fixed charge or an ionised acceptor; with the passivant, it is neutral across the gap": ["r²SCAN"]}, "lowest_held_charges_as_the_Fermi_level_rises_through_that_gap": {"bare": {"HSE06": ["0", "−1"], "HISS": ["0", "−1"], "TASK": ["0", "−1"], "r²SCAN": ["−1"]}, "passivated": {"HSE06": ["0"], "HISS": ["0"], "r²SCAN": ["0"]}}, "charge_transition_levels_eV": {"bare": {"0/−1": {"HSE06": 0.96, "HISS": 1.54, "TASK": 0.0}}, "passivated": "No deep level was found."}, "agreement_of_the_functionals": {"spread_of_the_binding_energy_at_mid-gap": "0.46 eV, or 10% of HSE06's binding energy", "all_give_the_reaction_with_the_elements_one_sign": true, "all_give_one_effect_on_the_gap": false}, "bare_at_mid-gap_in_HSE06": [{"charge": "−1", "net_spin_moment_mu_B": 0, "atoms": [{"atom": "Mg271", "bonds_angstrom": {"O138": 1.963, "O266": 1.966, "O268": 2.004, "O246": 2.069, "O103": 2.326}, "iao_charge": 1.66}, {"atom": "O82", "bonds_angstrom": {"Al172": 1.876, "Al153": 1.919, "Al176": 2.11, "Al171": 2.121}, "bond_angles_degrees": [87.4, 90.8, 93.7, 96.2, 97.6, 172.6], "iao_charge": -0.87, "iao_charge_in_the_clean_stack": -0.87}, {"atom": "Al149", "bonds_angstrom": {"O105": 1.733, "O204": 1.758, "O134": 1.761, "O130": 1.784}, "bond_angles_degrees": [93.2, 93.9, 114.7, 115.9, 117.3, 117.6], "iao_charge": 1.3, "iao_charge_in_the_clean_stack": 1.29}], "new_bonds_angstrom": {"O82–Al176": 2.11, "O103–Mg271": 2.33, "O138–Mg271": 1.96, "O246–Mg271": 2.07, "O266–Mg271": 1.97, "O268–Mg271": 2.0}, "broken_bonds_angstrom": {"O82–Al149": 2.62}, "largest_move_of_a_host_atom_angstrom": {"within 5 Å": 0.21, "beyond": 0.27}, "included_correction_for_periodic_images_eV": 0.03}], "passivated_in_HSE06": [{"charge": "0", "net_spin_moment_mu_B": 0, "atoms": [{"atom": "Mg271", "bonds_angstrom": {"O266": 1.948, "O268": 1.973, "O246": 2.007, "O138": 2.161, "O103": 2.276}, "iao_charge": 1.66}, {"atom": "H272", "bonds_angstrom": {"O138": 0.969}, "iao_charge": 0.37}, {"atom": "Zn59", "bonds_angstrom": {"O112": 1.899, "O84": 1.995, "O241": 2.117, "O90": 2.263}, "bond_angles_degrees": [72.3, 94.4, 97.6, 102.6, 131.2, 131.2], "iao_charge": 1.52, "iao_charge_in_the_clean_stack": 1.53}, {"atom": "O138", "bonds_angstrom": {"H272": 0.969, "Ga14": 1.902, "Mg271": 2.161}, "bond_angles_degrees": [99.3, 107.1, 140.1], "iao_charge": -0.89, "iao_charge_in_the_clean_stack": -0.92}], "new_bonds_angstrom": {"Zn59–O90": 2.26, "O103–Mg271": 2.28, "O138–Mg271": 2.16, "O138–H272": 0.97, "O246–Mg271": 2.01, "O266–Mg271": 1.95, "O268–Mg271": 1.97}, "broken_bonds_angstrom": {"Zn59–O138": 2.33}, "largest_move_of_a_host_atom_angstrom": {"within 5 Å": 0.37, "beyond": 0.08}, "included_correction_for_periodic_images_eV": 0.0, "near_atoms_angstrom": {"O138": [0.81, 0.24, 0.72], "H272": [1.08, 0.62, -0.13], "Mg271": [-1.08, -0.62, 0.13], "O266": [-0.36, -0.68, -1.68], "O268": [-1.82, 0.51, 1.56], "O241": [2.48, 0.42, -1.46], "Ga14": [1.55, 1.34, 2.09], "Zn59": [2.91, -0.68, 0.3], "In38": [0.93, 0.79, -2.82], "O246": [-1.87, -2.42, 0.53], "O103": [-3.08, -0.09, -0.82], "O104": [0.23, 2.68, -1.92], "Ga12": [-3.04, 1.31, 0.46], "Ga6": [0.19, -2.17, -2.61], "Zn41": [-2.3, -0.32, -2.83], "Al180": [-1.53, 0.53, 3.32], "O84": [3.28, 0.87, 1.49], "Zn47": [-1.17, -2.83, 2.22], "O112": [2.91, -2.55, 0.64], "Ga18": [-2.21, -3.7, -0.7], "O90": [4.74, -0.75, -1.02]}}], "hydrogen's_vibrations_in_r²SCAN": {"charge": "0", "stretches_with_only_that_bond's_atoms_moving_per_cm": [{"bond": "O138–H272", "length_angstrom": 0.973, "with_H": {"harmonic": 3594, "anharmonic_fundamental": 3386}, "with_D": {"harmonic": 2617, "anharmonic_fundamental": 2506}}], "harmonic_modes_of_its_H_with_all_other_atoms_held_per_cm": [675, 981, 3497], "their_zero_point_energy_eV": {"H": 0.319, "D": 0.226}}, "higher_forms_with_the_passivant": {"charge 0": {"r²SCAN": [{"eV_higher": 0.21, "net_spin_moment_mu_B": 0, "new_bonds_angstrom": {"O103–Mg271": 2.23, "O138–Mg271": 2.17, "O138–H272": 0.97, "O246–Mg271": 2.02, "O266–Mg271": 1.93, "O268–Mg271": 1.98}}, {"eV_higher": 0.32, "net_spin_moment_mu_B": 0, "new_bonds_angstrom": {"O103–Mg271": 2.33, "O104–H272": 0.99, "O138–Mg271": 1.97, "O246–Mg271": 2.06, "O266–Mg271": 1.98, "O268–Mg271": 2.0}}, {"eV_higher": 0.36, "net_spin_moment_mu_B": 0, "new_bonds_angstrom": {"Zn59–O90": 2.17, "O138–Mg271": 2.0, "O241–H272": 1.03, "O246–Mg271": 2.07, "O266–Mg271": 1.94, "O268–Mg271": 1.96}, "broken_bonds_angstrom": {"Zn59–O241": 2.8}}, {"eV_higher": 0.43, "net_spin_moment_mu_B": 0, "new_bonds_angstrom": {"O74–H272": 1.01, "O103–Mg271": 2.4, "O138–Mg271": 1.96, "O246–Mg271": 2.06, "O266–Mg271": 1.96, "O268–Mg271": 2.0}}, {"eV_higher": 0.55, "net_spin_moment_mu_B": 0, "new_bonds_angstrom": {"O103–Mg271": 2.24, "O138–Mg271": 2.0, "O246–Mg271": 2.03, "O266–Mg271": 1.93, "O268–Mg271": 2.15, "O268–H272": 0.97}}, {"eV_higher": 1.09, "net_spin_moment_mu_B": 0, "new_bonds_angstrom": {"O103–Mg271": 2.42, "O138–Mg271": 1.92, "O246–Mg271": 2.24, "O246–H272": 0.99, "O266–Mg271": 1.93, "O268–Mg271": 1.98}}]}}, "run_times": ["r²SCAN relaxation in our DFT code, 62 runs (270 to 271 atoms): 84 to 1,581 s each on 16 vCPUs (AMD EPYC, Intel Xeon).", "search of the defect's forms with the learned potential PET-MAD, 6 runs (270 to 271 atoms): 317 to 617 s each on 16 vCPUs (AMD EPYC).", "r²SCAN single point with a search for lower states in our DFT code, 7 runs (270 to 271 atoms): 123 to 278 s each on 16 vCPUs (AMD EPYC, Intel Xeon).", "r²SCAN rough single points on the proposed forms in our DFT code, 15 runs (270 to 271 atoms): 29 to 218 s each on 16 vCPUs (AMD EPYC, Intel Xeon).", "relaxations with a learned potential, and not DFT, 11 runs (270 to 271 atoms): 6 to 20 s each on one shared H100.", "HSE06 relaxation in our DFT code, 7 runs (270 to 271 atoms): 18 to 106 s each on one H200.", "HSE06 single point with a search for lower states in our DFT code (270 atoms): 588 s on 32 vCPUs (AMD EPYC).", "HSE06 single point with a search for lower states in our DFT code, 5 runs (270 to 271 atoms): 36 to 53 s each on one H200.", "HISS single point with a search for lower states in our DFT code, 3 runs (270 to 271 atoms): 49 to 69 s each on one H200.", "HISS single point with a search for lower states in our DFT code (270 atoms): 559 s on 32 vCPUs (AMD EPYC).", "TASK single point with a search for lower states in our DFT code, 3 runs (270 atoms): 145 to 369 s each on 16 vCPUs (AMD EPYC, Intel Xeon).", "HSE06 relaxation in our DFT code, 3 runs (271 atoms): 404 to 408 s each on 16 vCPUs (AMD EPYC).", "r²SCAN displacements of hydrogen in our DFT code (271 atoms): 359 s on 16 vCPUs (AMD EPYC).", "HSE06 relaxation in our DFT code (271 atoms): 418 s on 32 vCPUs (AMD EPYC).", "HSE06 relaxation in our DFT code (271 atoms): 19 s on one H100.", "HSE06 single point with a search for lower states in our DFT code (271 atoms): 37 s on one H100."]}